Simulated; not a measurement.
{"formula": "TiS", "space_group": "P-6m2", "property": "dilute substitutional solute", "of": {"solute": "Hf", "on_the_site_of": "Ti"}, "method": {"name": "r²SCAN supercell, relaxed in a fixed cell and corrected for its strain", "program": "dft", "known_error": "In pure non-magnetic metals, plain r²SCAN missed 22 measured heats of solution by 0.13 eV on average and up to 0.5, 32 changes of volume by 0.6 Å³ and up to 3.8, with transition metals' the worst, and 18 bindings with a vacancy by 0.07 eV and up to 0.2, and all three heats at saturation were 0.3 to 0.7 eV too high; no compound was checked."}, "notes": ["One atom of Hf took the place of one of Ti in a supercell of 54 atoms that repeats every 9.6 Å, and the atoms were relaxed in the fixed cell."], "structure": {"cell": {"a": 3.266, "c": 3.212}, "sites": [["Ti", "1a", 0, 0, 0], ["S", "1d", "1/3", "2/3", 0.5]], "relaxed_in": "r²SCAN", "starting_structure": "a calculated one from the Materials Project"}, "values": {"replaces": "Ti", "heat_of_solution_from_its_element_eV": -1.52, "chemical_potential_of_the_replaced_atom_for_that_heat_from_its_element_eV": -1.56, "heat_of_solution_at_saturation_eV": 0.12, "change_of_volume_Å3_per_solute_atom": 5.5, "strongest_binding_with_a_neighbouring_vacancy_that_is_not_rare_at_that_chemical_potential_eV": 0.08, "that_vacancy_is_of": "Ti"}, "ground_state": {"method": "r²SCAN", "program": "dft", "energy_above_hull_meV_per_atom": 0, "magnetic_order": "none"}, "notes_on_the_results": {"notes": ["Its heat of solution on Ti is −1.52 eV, counted from hcp Hf (space group P6_3/mmc), so dissolving it gives off heat. That is for the growth of the host that favours the solute most, with a chemical potential, counted from the element at 0 K, of −1.56 eV for Ti, in equilibrium with solid Ti₃S₄ (structure by analogy). At saturation the heat on Ti is 0.12 eV, with chemical potentials, counted from the elements at 0 K, of −0.40 eV for Hf and −0.33 eV for Ti, in equilibrium with solid HfS from the Materials Project. The higher the heat at saturation, the less dissolves there. The other elements' sites weren't calculated, and may be cheaper.", "Relaxing moves the nearest atoms: 6 S by 0.04 Å outwards. The Hf stays on the site, and as nearest neighbours has 6 S at 2.52 Å. By the cell's stress and the host's bulk modulus, each atom of Hf would swell the crystal by 5.5 Å³, or 37% of a mean atom's volume. For the fixed cell's strain, 0.01 eV has been taken off its energy there. This state has no moments, and no run started with one on the solute.", "Its binding energy with a vacancy of Ti at 3.21 Å is 0.08 eV, so they attract. There the Hf, which is on Ti, moves 0.05 Å towards the empty site. With other neighbours it is 0.06 eV for Ti at 3.27 Å and 0.01 eV for S at 2.48 Å. Each is counted from the solute and the vacancy in cells of their own, with every cell corrected for its strain. A lone vacancy takes 1.22 eV on Ti and 3.00 eV on S, in the growth for which the heat of solution is given. A kind that takes over 0.3 eV more than the cheapest is rare, and its binding doesn't count. The binding of 0.08 eV is counted from cells with net moments of 2.5 μB for the pair, 2.6 for the lone vacancy and 0.0 for the lone Hf, which the real crystal may lack.", "No site between the atoms was calculated. Each cell was relaxed again after the Hf, or a lone vacancy's neighbour, had been pushed 0.3 Å off its place, so that no symmetry could hold it. That gained no more than 0.02 eV. A lower form may still have been missed. Zero-point motion and the entropy of vibrations are left out."]}, "run_times": {"this_property": ["Choice of a supercell: 3 s on 16 vCPUs (AMD EPYC).", "r²SCAN single point, 3 runs (2 atoms, 18×18×18 k-mesh): 9 to 10 s each on 4 vCPUs (AMD EPYC), summing to 28 s.", "r²SCAN single point, 12 runs: from 29 s (54 atoms, 3×3×3 k-mesh, spin-polarised) to 3.5 min (53 atoms, 6×6×6 k-mesh, spin-polarised) on 16 vCPUs (AMD EPYC), summing to 17 min.", "r²SCAN relaxation in a fixed cell, 21 runs (3×3×3 k-mesh): from 13 s (54 atoms, 4 steps) to 2.0 min (53 atoms, spin-polarised, 5 steps) on 16 vCPUs (AMD EPYC), summing to 17 min.", "Together these used 9.2 vCPU-hours.", "Its runs, timed or not, include those on the perfect crystal, but not any shared ones behind its elements' energies and its competing phases."]}}